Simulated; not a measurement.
{"formula": "Zr3Co2", "space_group": "Immm", "property": "orbital make-up of the electronic states", "method": {"name": "r²SCAN, with Löwdin's projections of the states", "program": "our DFT code", "known_error": "In our tests on 61 crystals, our DFT code and VASP agreed within 0.05 eV on a centre and 1 point on a share nine times in ten, but another choice of orbitals often changes a share by 10 to 60% of itself, and typically moves a centre by 0.1 eV, or by 0.3 for an early metal's d and 0.7 for a metal's p."}, "notes": ["Our DFT code projects the states on free atoms' orbitals, made orthogonal by Löwdin's method, and our own script averages over energy, so counts and shares are approximate.", "A shell's centre is the mean energy of the middle 80% of its filled states, over all its element's atoms, and its marks are the means around their 10% and 90% points. Its count includes its share of the bonds, so a formally empty shell has one too.", "Energies are from the Fermi level, and states are counted down to −12 eV, or −17 for Zr 4d. A shell may have gaps between its marks, so its centre is a mean and needn't be a level. Weight in a distant band can pull a mark far out, and the centre too.", "Densities of states are of both spins, and are converged to about 5%, except beside narrow peaks and in dips. Those at the Fermi level are averaged over about 0.1 eV, so beside a steep edge they take in its tail.", "The rest of the states lies in shells that aren't named, such as most elements' outer s, or in no orbital, as between the atoms. Most metals' empty p shells aren't projected on, so their neighbours' counts and shares take in part of that weight.", "The remaining notes are on the crystal's structure and ground state.", "r²SCAN puts the magnetic metals Cr, Fe and Co too low in energy beside many of their compounds, so one that has been made can seem unstable, most of all where that element is among its competing phases."], "caution": "The crystal's structure or ground state is in some doubt; see the notes after the results.", "structure": {"cell": {"a": 3.89, "b": 5.474, "c": 8.229}, "sites": [["Zr", "2a", 0, 0, 0], ["Zr", "4j", 0.5, 0, 0.3015], ["Co", "4h", 0, 0.2221, 0.5]], "relaxed_in": "r²SCAN", "starting_structure": "a calculated one from the Alexandria database"}, "values": {"filled_shells": {"Zr 4d": {"electrons_per_atom": 3.1, "centre_eV": -1.98, "lower_mark_eV": -3.7, "upper_mark_eV": -0.3}, "Co 3d": {"electrons_per_atom": 7.9, "centre_eV": -1.95, "lower_mark_eV": -3.1, "upper_mark_eV": -0.8}}, "states_at_the_fermi_level_per_eV_per_atom": 0.94, "mean_states_per_eV_per_atom_in_ranges_from_the_fermi_level": {"−1.5 to 0 eV": 1.17, "−0.3 to 0 eV": 0.99, "0 to 0.3 eV": 0.89, "0 to 1.5 eV": 1.07}, "shares_at_the_fermi_level_percent": {"Zr 4d": 55, "Co 3d": 33, "the rest": 12}, "states_at_the_fermi_level_per_eV_per_atom_of_its_element": {"Zr 4d": 0.85, "Co 3d": 0.78}}, "ground_state": {"method": "r²SCAN", "program": "our DFT code", "energy_above_hull_meV_per_atom": 141, "magnetic_order": "antiferromagnetic", "kind_of_order_is_decided_in_this_method": false}, "notes_on_the_results": {"notes": ["Within 1.5 eV of the Fermi level the density of states, per eV and atom and averaged over about 0.1 eV, is highest (1.71) at −1.25 eV. Within 1.5 eV of the Fermi level it is lowest (0.85) at +0.20 eV.", "The remaining notes are on the crystal's structure and ground state.", "The magnetic order is undecided, since the lowest states are too close to rank with confidence. DFT often gives a metal weak moments that the real one lacks, so this one's may not be real."]}, "run_times": {"this_property": ["Our DFT code, r²SCAN single point with density of states (10 atoms, 315 k-points, 1,632-point k-mesh for the density of states, spin-polarised): 58 s on 16 vCPUs (Intel Xeon)."]}}